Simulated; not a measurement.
{"formula": "Ag6AuIn", "space_group": "P4/mmm", "property": "orbital make-up of the electronic states", "method": {"name": "r²SCAN, with Löwdin's projections of the states", "program": "our DFT code", "known_error": "In our tests on 61 crystals, our DFT code and VASP agreed within 0.05 eV on a centre and 1 point on a share nine times in ten, but another choice of orbitals often changes a share by 10 to 60% of itself, and typically moves a centre by 0.1 eV, or by 0.3 for an early metal's d and 0.7 for a metal's p."}, "notes": ["Our DFT code projects the states on free atoms' orbitals, made orthogonal by Löwdin's method, and our own script averages over energy, so counts and shares are approximate.", "A shell's centre is the mean energy of the middle 80% of its filled states, over all its element's atoms, and its marks are the means around their 10% and 90% points. Its count includes its share of the bonds, so a formally empty shell has one too.", "Energies are from the Fermi level, and states are counted down to −12 eV, or −17 for In 5s and In 5p. A shell may have gaps between its marks, so its centre is a mean and needn't be a level. Weight in a distant band can pull a mark far out, and the centre too.", "Densities of states are of both spins, and are converged to about 5%, except beside narrow peaks and in dips. Those at the Fermi level are averaged over about 0.1 eV, so beside a steep edge they take in its tail.", "These states are calculated without spin–orbit coupling, which would split Au 5d and In 5p."], "caution": "Some of these results are doubtful; see the notes after them.", "structure": {"cell": {"a": 4.153, "c": 8.273}, "sites": [["Ag", "1a", 0, 0, 0], ["Ag", "1b", 0, 0, 0.5], ["Ag", "4i", 0, 0.5, 0.2456], ["Au", "1c", 0.5, 0.5, 0], ["In", "1d", 0.5, 0.5, 0.5]], "relaxed_in": "r²SCAN", "starting_structure": "a calculated one from the Alexandria database"}, "values": {"filled_shells": {"Ag 4d": {"electrons_per_atom": 9.8, "centre_eV": -4.93, "lower_mark_eV": -6.2, "upper_mark_eV": -3.5}, "Au 5d": {"electrons_per_atom": 9.8, "centre_eV": -4.31, "lower_mark_eV": -6.2, "upper_mark_eV": -3.0}, "In 5s": {"electrons_per_atom": 1.4, "centre_eV": -5.94, "lower_mark_eV": -8.4, "upper_mark_eV": -1.2}, "In 5p": {"electrons_per_atom": 2.6, "centre_eV": -3.41, "lower_mark_eV": -6.5, "upper_mark_eV": -0.5}}, "states_at_the_fermi_level_per_eV_per_atom": 0.26, "mean_states_per_eV_per_atom_in_ranges_from_the_fermi_level": {"−1.5 to 0 eV": 0.26, "−0.3 to 0 eV": 0.27, "0 to 0.3 eV": 0.26, "0 to 1.5 eV": 0.27}, "shares_at_the_fermi_level_percent": {"In 5p": 25, "Ag 4d": 13, "In 5s": 5, "Au 5d": 3, "the rest": 55}, "states_at_the_fermi_level_per_eV_per_atom_of_its_element": {"Ag 4d": 0.045, "Au 5d": 0.061, "In 5s": 0.11, "In 5p": 0.52}}, "ground_state": {"method": "r²SCAN", "program": "our DFT code", "energy_above_hull_meV_per_atom": 24, "magnetic_order": "none"}, "notes_on_the_results": {"notes": ["Within 1.5 eV of the Fermi level the density of states, per eV and atom and averaged over about 0.1 eV, is highest (0.30) at +1.10 eV. Within 1.5 eV of the Fermi level it is lowest (0.21) at the upper end of that range.", "The rest of the states lies in shells that aren't named, such as most elements' outer s, or in no orbital, as between the atoms. At the Fermi level it is so large that the named shells are a poor description. Most metals' empty p shells aren't projected on, so their neighbours' counts and shares take in part of that weight."]}, "run_times": {"this_property": ["Our DFT code, r²SCAN single point with density of states (8 atoms, 405 k-points, 2,048-point k-mesh for the density of states): 15 s on 16 vCPUs (AMD EPYC)."]}}